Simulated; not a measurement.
{"formula": "PbGe2Cl6", "space_group": "C2/c", "property": "electric field gradients and quadrupole couplings", "method": {"name": "r²SCAN+rVV10", "program": "dft", "known_error": "In our tests on 74 crystals, 83 quadrupole couplings of various elements lay typically 10% from the measured ones, and within 25% four times in five, though small ones can be far off."}, "notes": ["The gradients are for atoms at rest. Vzz is the tensor's principal value of largest size. A coupling is the size of eQVzz/h, for the isotope's tabulated quadrupole moment Q (Stone, IAEA, INDC(NDS)-0833, 2021). A site's number counts its element's sites in the structure's order.", "Spin–orbit coupling is left out, which can move the gradients at and beside Pb. In our tests it moved some heavy elements' by next to nothing, and Bi's in Bi₂Se₃ by over half.", "We haven't compared a gradient at Pb with measurement, so the known error doesn't cover it.", "The remaining notes are on the crystal's structure and ground state.", "Without spin–orbit coupling, the gap in r²SCAN+rVV10 of a halide of Tl or Pb is typically about 10% too narrow."], "caution": "The crystal's structure or ground state is in some doubt; see the notes after the results.", "structure": {"cell": {"a": 15.396, "b": 10.029, "c": 6.564, "beta": 104.92}, "sites": [["Pb", "4e", 0, 0.1349, 0.25], ["Ge", "8f", 0.2135, 0.4508, 0.0132], ["Cl", "8f", 0.1016, 0.0701, 0.6642], ["Cl", "8f", 0.1038, 0.4256, 0.667], ["Cl", "8f", 0.1804, 0.2591, 0.1724]], "relaxed_in": "r²SCAN+rVV10", "starting_structure": "a calculated one from the Alexandria database"}, "values": {"sites": {"Pb": {"Vzz_1e21_V_per_m2": -12.0, "asymmetry": 0.67}, "Ge": {"Vzz_1e21_V_per_m2": -9.9, "asymmetry": 0.33, "isotope": "73Ge", "quadrupole_coupling_size_MHz": 46.9, "highest_NQR_line_MHz": 7.75}, "Cl1": {"Vzz_1e21_V_per_m2": -8.29, "asymmetry": 0.29, "Vzz_axis": "at 87° to its shortest bond (to Pb)", "isotope": "35Cl", "quadrupole_coupling_size_MHz": 16.4, "highest_NQR_line_MHz": 8.3}, "Cl2": {"Vzz_1e21_V_per_m2": -12.9, "asymmetry": 0.21, "Vzz_axis": "at 90° to its shortest bond (to Ge)", "isotope": "35Cl", "quadrupole_coupling_size_MHz": 25.5, "highest_NQR_line_MHz": 12.9}, "Cl3": {"Vzz_1e21_V_per_m2": 14.5, "asymmetry": 0.21, "Vzz_axis": "towards a neighbouring Ge", "isotope": "35Cl", "quadrupole_coupling_size_MHz": 28.6, "highest_NQR_line_MHz": 14.4}}}, "ground_state": {"method": "r²SCAN+rVV10", "program": "dft", "energy_above_hull_meV_per_atom": 66, "magnetic_order": "none"}, "notes_on_the_results": {"notes": ["By Löwdin's projections, Cl1's p orbital along the axis of Vzz holds 1.93 electrons, and the two across it 1.76 each on average; Cl2's p orbital along the axis of Vzz holds 1.93 electrons, and the two across it 1.69 each on average; Cl3's p orbital along the axis of Vzz holds 1.60 electrons, and the two across it 1.89 each on average. These counts move charge from anions to cations, so they compare only between sites with like neighbours, and to about 0.03 electron. In our tests such counts followed large changes of a gradient, but not always those of about 10%.", "The remaining notes are on the crystal's structure and ground state.", "The crystal's relaxation moved far from the starting structure."]}, "run_times": {"this_property": ["r²SCAN+rVV10 single point with electric field gradients (18 atoms, 80 k-points): 18 s on 16 vCPUs (Intel Xeon).", "r²SCAN+rVV10 single point (18 atoms, 80 k-points): 19 s on 16 vCPUs (Intel Xeon).", "Together these used 9.9 vCPU-minutes."]}}